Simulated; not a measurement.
{"formula": "TiAl", "space_group": "Pmma", "property": "electron–phonon coupling and superconductivity", "method": {"name": "An attempt at harmonic phonons and their coupling to the electrons by linear response in r²SCAN, without spin–orbit coupling, and then at the isotropic Eliashberg equations, with an assumed μ* of 0.13, the conventional value (arXiv:cond-mat/9604124), which we take at the phonons' root mean square energy", "program": "dft", "known_error": "In our tests on 39 superconductors it gave 0.3 to 5.5 times the measured transition temperature, and typically 1.3 times, on 20 its λ was typically 1.5 times the value inferred from experiment, and a few metals that hardly superconduct, or don't, got transitions of up to 12 K."}, "notes": ["With an eighth of the points on the mesh for the Fermi surface, λ comes out within 1%, and the transition within 0.1 K. The full mesh's density of states is within 3% of the converged one. The phonons' own mesh wasn't refined. At q = (0.5, 0, 0), q = (0.5, 0, 0.5), q = (0.5, 0.5, 0) and q = (0.5, 0.5, 0.5) in the reciprocal axes of the cell that is given, where a distortion would double the primitive cell, the phonons are merely interpolated, so an instability there could be missed.", "Spin fluctuations are left out, and if they are strong here they would lower the transition, or remove it.", "The remaining notes are on the crystal's structure and ground state.", "r²SCAN can give a metal moments that are too large, or that the real one lacks, and can choose the wrong order."], "caution": "Some of these results are doubtful; see the notes after them.", "values": {"electron_phonon_coupling_lambda": null, "superconducting_temperature_K": null}, "structure": {"cell": {"a": 4.564, "b": 2.884, "c": 4.914}, "sites": [["Ti", "2e", 0.25, 0, 0.162], ["Al", "2f", 0.25, 0.5, 0.659]], "relaxed_in": "r²SCAN", "starting_structure": "a calculated one from the Open Quantum Materials Database"}, "ground_state": {"method": "r²SCAN", "program": "dft", "energy_above_hull_meV_per_atom": 27, "magnetic_order": "antiferromagnetic"}, "notes_on_the_results": {"notes": ["No value is given. The ground state has moments, which a run in PBEsol didn't keep, and this calculation is of the crystal without them.", "The run's numbers follow all the same. They may be far off.", "The DFT code relaxed the crystal again in r²SCAN, where its volume is 0.9% smaller and its cell's proportions change by 2%. Linear response gave its harmonic phonons and their coupling to the electrons, on a mesh that stands for a supercell 11 Å wide. The electrons' smearing of 0.4 eV, with which the phonons were calculated, can hide a weak charge-density wave. For the sums over the Fermi surface, the phonons and their coupling were interpolated onto a much denser mesh.", "Coupling: λ = 0.34, with 0.82 states per eV per atom at r²SCAN's Fermi level. The phonons that couple have a logarithmic mean of 24.0 meV and a root mean square of 27.0 meV, so λ⟨ω²⟩ = 251 meV². That product goes inversely as the mass of the atoms that move, so it weighs light atoms most, and compares the strength of scattering only between crystals of like masses. The highest phonon is 43.2 meV.", "Phonons under 23.3 meV give half of λ. By wavevector, the 36% of the zone that couples most strongly gives half. The three lowest of the 12 branches give 48%. By the atoms that move, Ti gives 0.22 and Al gives 0.12.", "Transition: the isotropic Eliashberg equations give 0.11 K with an assumed repulsion of μ* = 0.13 at the phonons' root mean square energy, 0.39 K with 0.10 and none down to 0.1 K with 0.16. McMillan's formula gives 0.12 K, and Allen and Dynes's 0.13 K.", "The anisotropic equations, which let the gap vary over the Fermi surface as it can in a clean crystal, and follow the density of states away from the Fermi level, give 0.26 K. At a quarter of that temperature, the middle 90% of the states at the Fermi level have gaps of 0.019 to 0.052 meV, a spread of 101% of their mean. With a transition under 1 K, that spread is unsure, and isn't among the values.", "The coupling makes the electrons 1 + λ = 1.34 times as heavy, and with that their heat capacity over the temperature is γ = 5.18 mJ/(mol K²) per formula unit. The bands alone give a plasma energy of E = 3.7 eV and a Fermi speed of v = 0.32 × 10⁶ m/s, in the mean over directions. Without defects, the London penetration depth is then ħc√(1 + λ)/E = 62 nm. Mitrović's fit gives a superconducting gap of Δ = 0.0168 meV for the isotropic transition, and so a coherence length of ħv/(πΔ(1 + λ)) = 2980 nm.", "The remaining notes are on the crystal's structure and ground state.", "The crystal lies 27 meV per atom above another structure of this formula, one from the Materials Project in space group P4/mmm."]}, "run_times": {"this_property": ["r²SCAN single point (4 atoms, 144 k-points): 4 s on 4 vCPUs (Intel Xeon).", "r²SCAN relaxation (4 atoms, 600 k-points, 6 steps): 21 s on 4 vCPUs (Intel Xeon).", "r²SCAN relaxation (4 atoms, 3,200 k-points, 4 steps): 12 s on 16 vCPUs (Intel Xeon).", "r²SCAN DFPT electron–phonon coupling with its ground state, Boltzmann resistivity and Eliashberg equations (4 atoms, 648 k-points, 24-point q-mesh, 12,288-point fine k- and q-mesh): 23 min on 16 vCPUs (Intel Xeon).", "Together these used 6.2 vCPU-hours."]}}